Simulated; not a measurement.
{"formula": "RuSbP", "space_group": "Pmn2_1", "property": "spin–orbit splittings at the band edges", "method": {"name": "r²SCAN with spin–orbit coupling", "program": "dft", "known_error": "In our tests on 11 semiconductors with no atom heavier than tellurium, r²SCAN's split-off energies were typically 5% under the measured ones (in Carrier and Wei, arXiv:cond-mat/0403409), while its gaps are usually too narrow, and its spin splittings have had only one test against measurement (Sakano et al., arXiv:1205.3005)."}, "notes": ["The bands, and so the gap, were made self-consistent with spin–orbit coupling, with no atom moved.", "Coordinates of k are in the reciprocal axes of the conventional cell."], "caution": "The crystal's structure or ground state is in some doubt; see the notes after the results.", "values": {"r²SCAN_gap_without_the_coupling_eV": 0.28, "r²SCAN_gap_with_the_coupling_eV": 0.22, "valence_top_at": "near k = (0.1, 0.4, 0)", "conduction_bottom_at": "near k = (0.26, 0, 0)", "valence_spin_splitting_meV": 84, "conduction_spin_splitting_meV": 55}, "structure": {"cell": {"a": 3.066, "b": 5.561, "c": 6.306}, "sites": [["Ru", "2a", 0, 0.2139, 0], ["Sb", "2a", 0, 0.413, 0.3786], ["P", "2a", 0, 0.063, 0.6466]], "relaxed_in": "r²SCAN", "starting_structure": "a calculated one from the Open Quantum Materials Database"}, "ground_state": {"method": "r²SCAN", "program": "dft", "energy_above_hull_meV_per_atom": 61, "magnetic_order": "none"}, "notes_on_the_results": {"notes": ["Without the coupling, neither edge is a threefold level that lies clear of the other bands, so no split-off energy is given.", "Spins at the valence edge: the band's two branches lie 84 meV apart. The edge is a valley away from the k-points at which time reversal makes them meet, so it has no linear coefficient. Of such points the band comes nearest to the edge at the zone-boundary point k = (0, 0.5, 0), 89 meV lower, near which its branches part by 2αk, with α of 0.40 eV Å along [0 1 0], 0.10 along [1 0 0], and next to nothing at right angles to both.", "Spins at the conduction edge: the band's two branches lie 55 meV apart, with their spins along [0 1 0]. The edge is a valley away from the k-points at which time reversal makes them meet, so it has no linear coefficient.", "The remaining notes are on the crystal's structure and ground state.", "In r²SCAN, a gap as narrow as this crystal's is often half the real one, or less."]}, "run_times": {"this_property": ["r²SCAN+SOC single point with band energies (6 atoms, 144 k-points, with a search for the band edges over many further k-points): 14 s on 16 vCPUs (AMD EPYC)."]}}